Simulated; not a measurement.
{"formula": "CsCl", "space_group": "Pm-3m", "property": "relaxed structure and ground state", "method": {"name": "PBE0", "program": "dft", "in_general": "The crystal is relaxed with density functional theory in a plane-wave PAW code, using PBE0, a hybrid functional with a quarter of exact exchange, with spin. DFT starts from a learned potential's guess (PET-MAD or PET-OMat) where that lies near the starting structure, and from the starting structure too where the guess goes far. A few collinear magnetic orders are tried wherever a moment survives, and the relaxation keeps the starting symmetry unless such an order lowers it. All this is at 0 K, for perfectly ordered crystals, without zero-point energy, spin–orbit coupling, a Hubbard U or long-range dispersion forces. Here r²SCAN relaxes each crystal first and searches its magnetic orders. PBE0 then relaxes it again on a coarser k-mesh, and its energy is corrected to the usual mesh by the change that r²SCAN shows between the two. In HSE06, where we tested it, that leaves an error of about 2 meV per atom in an insulator, and up to 20 in a metal. Where both functionals give a crystal no moments and a gap of over 0.15 eV, and r²SCAN shows that the coarser mesh displaces its structure, that is corrected in the same way."}, "values": {"volume_Å3_per_atom": 36.22, "density_g_per_cm3": 3.86, "formation_energy_eV_per_atom": -2.076, "band_gap_eV": 7.15, "least_direct_gap_eV": 7.15, "magnetic_order": "none"}, "structure": {"cell": {"a": 4.169}, "sites": [["Cs", "1a", 0, 0, 0], ["Cl", "1b", 0.5, 0.5, 0.5]], "relaxed_in": "PBE0", "starting_structure": "a measured one from the Crystallography Open Database", "before_relaxation": {"space_group": "Pm-3m", "cell": {"a": 4.115}, "sites": [["Cs", "1a", 0, 0, 0], ["Cl", "1b", 0.5, 0.5, 0.5]]}}, "measured": ["Measured at an unlisted temperature: a = 4.123 Å (Wyckoff, Crystal Structures, volume 1, 1963; COD 9008789). The relaxed volume is 3.4% larger.", "The calculation began from the structure of COD 9009743 (the Crystallography Open Database).", "That cell is probably in kX units, and so 0.2% too short, which makes its volume 0.6% too small."], "notes_on_the_results": {"notes": ["Relaxed CsCl: space group Pm-3m, 2 atoms in the primitive cell, 36.22 Å³ per atom, 3.86 g/cm³", "Neighbours: Cs has 8 Cl at 3.61 Å [CsCl₈ cube]. Cl has 8 Cs at 3.61 Å.", "Formation energy: −2.076 eV per atom, from bcc Cs (space group Im-3m) and Cl₂ molecules.", "Magnetism: no moments.", "r²SCAN had relaxed the crystal to 35.49 Å³ per atom.", "Band gap (PBE0): 7.15 eV, direct, at Γ. On this structure r²SCAN's gap is 5.91 eV, and direct."]}, "run_times": {"this_calculation": ["r²SCAN single point, 3 runs (2 atoms): from 3 s (128 k-points, spin-polarised) to 4 s (500 k-points) on 4 vCPUs (Intel Xeon), summing to 10 s.", "r²SCAN relaxation, 2 runs (2 atoms): 2 s (128 k-points, 4 steps) and 3 s (9×9×9 k-mesh, 2 steps) on 4 vCPUs (Intel Xeon 6975P-C).", "PBE0 relaxation (2 atoms, 54 k-points, 4 steps): 32 s on 16 vCPUs (Intel Xeon).", "r²SCAN single point with band energies, 2 runs (2 atoms, 128 k-points): 2 s (bands at 48 k-points) and 3 s (bands at 2 k-points) on 4 vCPUs (Intel Xeon).", "PBE0 single point with band energies (2 atoms, 5×5×5 k-mesh, bands at 2 k-points): 6 s on 16 vCPUs (Intel Xeon).", "Together these used 11 vCPU-minutes."]}}